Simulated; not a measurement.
{"formula": "BaSr5Au4", "space_group": "C2/m", "property": "orbital make-up of the electronic states", "method": {"name": "r²SCAN, with Löwdin's projections of the states", "program": "our DFT code", "known_error": "In our tests on 61 crystals, our DFT code and VASP agreed within 0.05 eV on a centre and 1 point on a share nine times in ten, but another choice of orbitals often changes a share by 10 to 60% of itself, and typically moves a centre by 0.1 eV, or by 0.3 for an early metal's d and 0.7 for a metal's p."}, "notes": ["Our DFT code projects the states on free atoms' orbitals, made orthogonal by Löwdin's method, and our own script averages over energy, so counts and shares are approximate.", "A shell's centre is the mean energy of the middle 80% of its filled states, over all its element's atoms, and its marks are the means around their 10% and 90% points. Its count includes its share of the bonds, so a formally empty shell has one too.", "Energies are from the Fermi level, and states are counted down to −12 eV, or −17 for Ba 5p. A shell may have gaps between its marks, so its centre is a mean and needn't be a level. Weight in a distant band can pull a mark far out, and the centre too.", "Densities of states are of both spins, and are converged to about 5%, except beside narrow peaks and in dips. Those at the Fermi level are averaged over about 0.1 eV, so beside a steep edge they take in its tail.", "The rest of the states lies in shells that aren't named, such as most elements' outer s, or in no orbital, as between the atoms. Most metals' empty p shells aren't projected on, so their neighbours' counts and shares take in part of that weight.", "The empty d shells of Ba and Sr are projected on for the shares, and not for the counts.", "The d shells of Ba and Sr are wide enough to take in part of the neighbours' states, so their weight at the Fermi level can be too high.", "These states are calculated without spin–orbit coupling, which would split Au 5d and Ba 5p."], "structure": {"cell": {"a": 17.918, "b": 5.474, "c": 7.709, "beta": 114.92}, "sites": [["Ba", "2a", 0, 0, 0], ["Sr", "2c", 0, 0, 0.5], ["Sr", "4i", 0.3355, 0, 0.8217], ["Sr", "4i", 0.3345, 0, 0.3436], ["Au", "4i", 0.1691, 0, 0.4237], ["Au", "4i", 0.4935, 0, 0.2526]], "relaxed_in": "r²SCAN", "starting_structure": "a calculated one from the Alexandria database"}, "values": {"filled_shells": {"Ba 5p": {"electrons_per_atom": 6.0, "centre_eV": -14.24, "lower_mark_eV": -14.3, "upper_mark_eV": -14.2}, "Au 5d": {"electrons_per_atom": 9.9, "centre_eV": -4.62, "lower_mark_eV": -4.9, "upper_mark_eV": -4.3}}, "states_at_the_fermi_level_per_eV_per_atom": 0.71, "mean_states_per_eV_per_atom_in_ranges_from_the_fermi_level": {"−1.5 to 0 eV": 0.49, "−0.3 to 0 eV": 0.77, "0 to 0.3 eV": 0.62, "0 to 1.5 eV": 0.72}, "shares_at_the_fermi_level_percent": {"Sr 4d": 57, "Ba 5d": 14, "Au 5d": 2, "the rest": 27}, "states_at_the_fermi_level_per_eV_per_atom_of_its_element": {"Ba 5d": 1.01, "Sr 4d": 0.8, "Au 5d": 0.036}}, "ground_state": {"method": "r²SCAN", "program": "our DFT code", "energy_above_hull_meV_per_atom": 81, "magnetic_order": "none"}, "notes_on_the_results": {"notes": ["Within 1.5 eV of the Fermi level the density of states, per eV and atom and averaged over about 0.1 eV, is highest (0.88) at +0.45 eV. Within 1.5 eV of the Fermi level it is lowest (0.21) at −1.05 eV."]}, "run_times": {"this_property": ["Our DFT code, r²SCAN single point with density of states, 2 runs (10 atoms, 245 k-points, 1,690-point k-mesh for the density of states): 1.9 to 2.2 min each on 16 vCPUs (Intel Xeon).", "Of these, the runs added for the analysis of the shells (methods run: r²SCAN) used 30 vCPU-minutes.", "Of these, the runs added for the analysis of the Fermi level (methods run: r²SCAN) used 35 vCPU-minutes.", "A calculation may also rest on runs that weren't added for it."]}}